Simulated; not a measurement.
{"formula": "YAg3Ti4O12", "space_group": "Im-3", "property": "relaxed structure and formation energy", "method": {"name": "r²SCAN", "program": "dft", "known_error": "On oxides and halides in our tests, it missed measured formation enthalpies by 0.07 eV per atom and volumes by 1% on average. Its competing phases and elements may have used any of our builds. Put on one zero, their energies agreed within 0.13 meV per atom in nine of ten, but about one magnetic run in fifty ended in another state."}, "notes": ["A learned potential took the relaxation's first steps, and DFT finished it. No distortion of lower symmetry was looked for, except any that an order of spins or orbitals brings, so the crystal may be unstable against one.", "The hull is built from a list of measured and predicted phases of these elements, in the same method. Most of those were relaxed by a learned potential and then loosely by DFT, which in a few left the potential's cell as it was.", "In our tests the cohesive energies of 22 transition metals missed by 0.4 eV per atom on average, and a compound carries its elements' errors in proportion.", "The states at the Fermi level are averaged over about 0.1 eV.", "Our list of phases has no other structure of this formula, so none was compared.", "Without a U, r²SCAN can turn an insulating oxide or halide with moments into a metal.", "r²SCAN can give a metal moments that are too large, or that the real one lacks, and can choose the wrong order."], "values": {"formation_energy_eV_per_atom": -2.501, "energy_above_hull_meV_per_atom": 44, "cohesive_energy_eV_per_atom": 5.78, "band_gap_eV": 0.0, "states_at_fermi_level_per_eV_per_atom": 0.24, "unenhanced_sommerfeld_coefficient_mJ_per_K2_per_mol_of_atoms": 0.57, "density_g_per_cm3": 6.04, "volume_Å3_per_atom": 10.95, "magnetic_order": "ferromagnetic", "kind_of_order_is_decided_in_this_method": true, "net_moment_μB_per_formula_unit": 2.0, "dimensions_of_bonding": 3, "is_polar": false, "nearest_neighbours_Å": {"Ti–O": 1.96, "Ag–O": 2.21, "Y–O": 2.58}, "neighbours": {"Ag": "8 O (4 at 2.21 and 4 at 2.87 Å) [4 more O at 3.17 Å]", "Y": "12 O at 2.58 Å [YO₁₂ icosahedron]", "Ti": "6 O at 1.96 Å [TiO₆ octahedron, angles 86 to 94°]", "O": "2 Ti at 1.96 Å (150° apart), 2 Ag at 2.21 and 2.87 Å and 1 Y at 2.58 Å"}, "shortest_distances_of_other_pairs_Å": {"Ag–Ti": 3.29, "Y–Ti": 3.29, "Ag–Ag": 3.8, "Ag–Y": 3.8, "Ti–Ti": 3.8}, "lowest_mixture_of_other_formulas": [{"formula": "TiO2", "space_group": "I4_1/amd", "share_of_atoms": 0.45, "formation_energy_eV_per_atom": -3.326, "structure_is_from": "the Materials Project"}, {"formula": "Y2Ti2O7", "space_group": "P2_1", "share_of_atoms": 0.275, "formation_energy_eV_per_atom": -3.655, "structure_is_by_analogy": true}, {"formula": "AgO", "space_group": "P2_1/c", "share_of_atoms": 0.2, "formation_energy_eV_per_atom": -0.156, "structure_is_from": "the Materials Project"}, {"formula": "Ag2O", "space_group": "Pn-3m", "share_of_atoms": 0.075, "formation_energy_eV_per_atom": -0.148, "structure_is_from": "the Materials Project"}], "energy_above_that_mixture_meV_per_atom": 44}, "structure": {"cell": {"a": 7.594}, "sites": [["Ag", "6b", 0, 0.5, 0.5], ["Y", "2a", 0, 0, 0], ["Ti", "8c", 0.25, 0.25, 0.25], ["O", "24g", 0, 0.1917, 0.2805]], "relaxed_in": "r²SCAN", "before_relaxation": {"source": "a calculated one from the Open Quantum Materials Database", "space_group": "Im-3", "cell": {"a": 7.603}, "sites": [["Ag", "6b", 0, 0.5, 0.5], ["Y", "2a", 0, 0, 0], ["Ti", "8c", 0.25, 0.25, 0.25], ["O", "24g", 0, 0.1895, 0.2817]]}}, "notes_on_the_results": {"notes": ["Through its 8 O, Ag shares edges with 4 Ag, 2 Y and 8 Ti, and corners with 4 Y. Through its 12 O, Y shares faces with 8 Ti, edges with 6 Ag, and corners with 12 Ag. Through its 6 O, Ti shares faces with 2 Y, edges with 6 Ag, and corners with 6 Ti (Ti–O–Ti 150°).", "The formation energy is relative to fcc Ag, hcp Y (ferromagnetic in r²SCAN, unlike the real metal; the moments lower that metal by about 40 meV per Y atom), ω-Ti (lower in r²SCAN than its usual form) and O₂ molecules.", "The TiO₂ in the mixture lies 14 meV per atom below its usual form, which is in space group P4_2/mnm (COD 9001681).", "The Y₂Ti₂O₇ in the mixture lies 9 meV per atom below a measured form, which is in space group Fd-3m (COD 4030878).", "Its Fermi level lies about 0.4 eV below a gap of about 0.8 eV, with 2 holes between them for every 20 atoms."]}, "run_times": {"relaxation_and_ground_state": ["The learned potential PET-MAD, first guess at the structure, which DFT may not use (20 atoms): 11 s on 4 vCPUs (AMD EPYC).", "r²SCAN single point, 5 runs (20 atoms): from 6 s (5×5×5 k-mesh, light settings) to 14 s (4×4×4 k-mesh, spin-polarised) on 4 vCPUs (AMD EPYC), summing to 50 s.", "r²SCAN single point, 8 runs (spin-polarised): from 8 s (20 atoms, 5×5×5 k-mesh, light settings) to 28 s (20 atoms, 8×8×8 k-mesh) on 16 vCPUs (AMD EPYC), summing to 2.0 min.", "r²SCAN relaxation (20 atoms, 6×6×6 k-mesh, spin-polarised, 5 steps): 13 s on 16 vCPUs (AMD EPYC).", "r²SCAN single point with band energies, 2 runs (20 atoms, 8×8×8 k-mesh, spin-polarised): 13 s (bands at 2 k-points) and 17 s (bands at 57 k-points) on 16 vCPUs (AMD EPYC).", "Together these used 48 vCPU-minutes."]}}